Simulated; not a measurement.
{"formula": "Rb2Y2PaS6", "space_group": "C2/m", "property": "effective masses", "method": {"name": "r²SCAN+rVV10 without spin–orbit coupling or phonons, as the bare bands' conductivity masses, averaged over each edge's carriers at 300 K", "program": "The DFT code and BoltzTraP2 26.3.1", "known_error": "We have no test on magnets or on bands as narrow as its holes', whose masses depend strongly on the functional, and whose real carriers often hop as small polarons."}, "notes": ["A carrier's mass is the harmonic mean over directions.", "The distance to the next band is the least at one k-point, among the states within 0.1 eV of the edge.", "A density-of-states mass is that of one band with both spins which would hold as many carriers.", "The moments are held in their order, which a real crystal may have lost at 300 K. Another order, even of nearly the same energy, can halve or double a heavy mass.", "Values are capped at 50 mₑ. A heavier mass is only rough, and the interpolation's noise can make it far too light.", "In reality an actinide's 5f bands are much changed by spin–orbit coupling and by correlation, which are left out, so the figures for any edge that is made of them are only a rough guide.", "Coordinates of k are in the reciprocal axes of the conventional cell.", "The remaining notes are on the crystal's structure and ground state.", "Few compounds of Pa have been made, so a missing competing phase is likelier than usual.", "A partly filled 5f shell has several states in r²SCAN, and a calculation can end in one that is up to 0.1 eV per atom above the lowest, with another gap and another ranking of the magnetic orders.", "r²SCAN puts the filled 5f levels of protactinium too high and the empty ones too low, so the real gap may be much wider than r²SCAN's.", "With spin–orbit coupling a gap in r²SCAN+rVV10 is usually too narrow, so it needn't be nearer the real one than the gap without.", "r²SCAN+rVV10 can choose the wrong magnetic order, or give one to a crystal that really has none."], "caution": "Some of these results are doubtful; see the notes after them.", "values": {"electron_mass_mₑ": 1.5, "electron_masses_by_direction_mₑ": {"at 7° from the normal to the bc plane": 1.5, "along b": 1.5, "at 7° from c": 1.6}, "electron_density_of_states_mass_mₑ": 1.9, "effective_density_of_conduction_states_at_300_K_per_cm3": 6.5e+19, "conduction_bottom_at": "zone-boundary point k = (0.5, 0.5, −0.5)", "distance_to_the_next_conduction_band_of_its_spin_eV": 0.03, "distance_to_the_conduction_bottom_of_the_other_spin_eV": 0.1, "hole_mass_mₑ": "over 50", "hole_masses_by_direction_mₑ": {"at 2° from a": 30, "along b": "over 50", "at 2° from the normal to the ab plane": "over 50"}, "hole_density_of_states_mass_mₑ": 11, "effective_density_of_valence_states_at_300_K_per_cm3": 9.1e+20, "valence_top_at": "Γ", "distance_to_the_next_valence_band_of_its_spin_eV": 2.32, "distance_to_the_valence_top_of_the_other_spin_eV": 2.33}, "structure": {"cell": {"a": 6.972, "b": 12.074, "c": 8.094, "beta": 106.84}, "sites": [["Rb", "4g", 0, 0.1681, 0], ["Y", "4h", 0, 0.3338, 0.5], ["Pa", "2c", 0, 0, 0.5], ["S", "4i", 0.267, 0, 0.3101], ["S", "8j", 0.2289, 0.1665, 0.6896]], "relaxed_in": "r²SCAN+rVV10", "starting_structure": "a calculated one from the Alexandria database"}, "ground_state": {"method": "r²SCAN+rVV10", "program": "dft", "energy_above_hull_meV_per_atom": 12, "magnetic_order": "ferromagnetic", "kind_of_order_is_decided_in_this_method": false}, "notes_on_the_results": {"notes": ["Holes, whose edge lies at Γ: 30.3 mₑ at 2° from a, 52 along b and 270 at 2° from the normal to the ab plane, with a harmonic mean of 54. Their density-of-states mass, that of one band with both spins which would hold as many carriers as all their valleys do, is 10.9 mₑ. At the edge's own wavevector, the next band of its spin lies 2.41 eV lower. Among the states within 0.1 eV of the edge, that vertical distance falls to about 2.32 eV. The other spin's edge lies about 2.33 eV lower.", "HSE06 puts the conduction bottom at zone-boundary point k = (0, 1, 0), so the electrons' masses may differ from these.", "HSE06 puts the valence top at zone-boundary point k = (0, 1, 0), so the holes' masses may differ from these.", "The gap of these bands, 0.68 eV, is well under HSE06's, 1.99, so their edges may be other states than the real ones, or have other shapes.", "The remaining notes are on the crystal's structure and ground state.", "The ground state's moments on protactinium are the spins alone, without the orbital moments that spin–orbit coupling brings. The real moments on protactinium, and their order, may be quite different, or they may vanish.", "The magnetic order is undecided, since the lowest states are too close to rank with confidence."]}, "run_times": {"this_property": ["r²SCAN+rVV10 single point with band energies, 6 runs (11 atoms, 108 k-points, spin-polarised): from 15 s (bands at 23 k-points) to 48 s (bands at 286 k-points) on 16 vCPUs, summing to 3.0 min.", "BoltzTraP2, band interpolation and Boltzmann transport (11 atoms, 9 bands, 587 irreducible k-points): 54 s on 4 vCPUs (Intel Xeon).", "Together these used 52 vCPU-minutes."]}}